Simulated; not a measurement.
{"formula": "BaFe2P2", "space_group": "I4/mmm", "property": "magnetic moments under pressure", "method": {"name": "r²SCAN, from cells of slightly less and more volume with the shape and atoms relaxed, at 0 K", "program": "dft", "known_error": "In our tests of r²SCAN on three strongly magnetic metals, the net moment's fall with pressure was within 12% of the measured one in two of them, but three times too small in YFe₂, and in 29 crystals whose d ln m/d ln V was 1 or more, another meta-GGA found no magnetic order in half, and typically differed by a factor of two in the rest."}, "notes": ["The remaining notes are on the crystal's structure and ground state.", "In square sheets of Fe in tetrahedra, r²SCAN gives moments that are too large, and often a gap. Real crystals with such sheets are mostly metals, with smaller moments or, as in FeSe and LiFeAs, no magnetic order.", "r²SCAN can give a metal moments that are too large, or that the real one lacks, and can choose the wrong order."], "caution": "The crystal's structure or ground state is in some doubt; see the notes after the results.", "values": {"log_moment_slope_with_log_volume": 1.02, "hydrostatic_bulk_modulus_GPa": 62.9}, "structure": {"cell": {"a": 3.899, "c": 12.69}, "sites": [["Ba", "2a", 0, 0, 0], ["Fe", "4d", 0, 0.5, 0.25], ["P", "4e", 0, 0, 0.3472]], "relaxed_in": "r²SCAN", "starting_structure": "a measured one from the Crystallography Open Database"}, "ground_state": {"method": "r²SCAN", "program": "dft", "energy_above_hull_meV_per_atom": 0, "magnetic_order": "antiferromagnetic"}, "notes_on_the_results": {"notes": ["With 2% less and more volume (steps of 0.02 in ln V), and the shape and atoms relaxed, in the same magnetic order, the pressure changes by +1.30 and −1.22 GPa, which is a bulk modulus of 62.9 GPa. Each 1% of volume changes a by 0.31% and c by 0.39%.", "The integral of the spin density's size, which is 1.17 μB per atom, changes by −2.16% when squeezed and by +1.92% when stretched, so d ln m/d ln V is 1.02.", "The remaining notes are on the crystal's structure and ground state.", "Its volume ends 5% larger than in the measured structure from which it began, which is beyond the usual error.", "In its magnetic order, a distortion strains the crystal by up to 1.8%, which is averaged out in the structure that is given."]}, "run_times": {"this_property": ["r²SCAN relaxation in a fixed cell, 6 runs (10 atoms, 504 k-points, spin-polarised): from 25 s (1 step) to 1.8 min (3 steps) on 16 vCPUs, summing to 6.4 min."]}}